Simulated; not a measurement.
{"formula": "LaRhGe", "space_group": "P2_1/c", "property": "optical response and colour of a metal", "method": {"name": "r²SCAN", "program": "dft", "known_error": "In our tests on 21 metals, its reflectance near 633 nm missed the measured one by 4 percentage points in the median, but by 19 to 28 in copper, TiN and AuAl₂, and in an earlier test by 38 in VN."}, "notes": ["The spectrum is that of independent particles, without local fields or spin–orbit coupling. The free electrons' damping isn't calculated, but taken as 0.1 eV. The transitions between bands are smeared by 0.1 eV, and their lifetimes, which would smooth peaks and dips, are left out.", "A reflectance is a flat surface's at normal incidence, and the colour is that of its mirror reflection in daylight. They and ε are means over polarisations. The film is free-standing and has that mean ε, and the sunlight is AM1.5G. The sphere is far smaller than the wavelength, and a value for a range is a mean over photon energy.", "r²SCAN misplaces the f levels of La, so the transitions from or to them are unreliable.", "The lowest plasmon is taken as the first energy at which ε₁ rises through zero with an ε₂ under 2, or under 5 if that zero is sharp. The strongest peak of energy loss can lie far higher. Over 8 eV ε₁ often grazes zero, so the plasmon can be many eV wide, and another zero could have counted. Its energy hasn't been tested against measurement."], "structure": {"cell": {"a": 6.136, "b": 6.447, "c": 7.915, "beta": 122.97}, "sites": [["La", "4e", 0.2136, 0.1363, 0.4143], ["Rh", "4e", 0.3601, 0.6055, 0.3146], ["Ge", "4e", 0.2525, 0.6227, 0.5712]], "relaxed_in": "r²SCAN", "starting_structure": "a calculated one from the Alexandria database"}, "values": {"unscreened_plasma_energy_of_free_electrons_eV": 1.97, "least_unscreened_plasma_energy_over_polarisations_eV": 1.73, "polarisation_of_plasmon_and_onset": "in the direction in which the crystal conducts best", "lowest_plasmon_eV": 13.39, "interband_onset_eV": null, "reflectance_percent": {"450 nm": 50, "550 nm": 51, "633 nm": 51, "650 nm": 51}, "permittivity_at_633_nm": {"ε1": 9.3, "ε2": 23}, "interband_ε2": {"0.5 eV": 35, "0.75 eV": 27, "1 eV": 28, "1.25 eV": 25, "1.5 eV": 22, "2 eV": 23, "3 eV": 16, "5 eV": 9.0}, "colour_CIELAB": {"L*": 77, "a*": 0, "b*": 1, "C*": 1}, "sunlight_absorbed_by_an_opaque_piece_percent": 48, "daylight_through_a_10_nm_film_percent": 21, "width_of_hyperbolic_range_eV": 0.0, "absorption_of_a_small_sphere_in_water_um2_per_um3": {"400 to 700 nm": 13, "700 to 1350 nm": 4.4}, "mean_interband_ε2_from_800_to_2500_nm": 27}, "ground_state": {"method": "r²SCAN", "program": "dft", "energy_above_hull_meV_per_atom": 0, "magnetic_order": "none"}, "notes_on_the_results": {"notes": ["The free electrons' plasma energy is 1.97 eV (2.4 at 10° from a, 1.7 along b and 1.7 at 43° from c). The plasmon is given for light polarised in the direction in which the crystal conducts best. That polarisation's ε₁ first rises through zero at 0.29 eV, but with an ε₂ of 58 that is too damped to count as a plasmon. The lowest zero that is sharp, or has little loss, is the plasmon at 13.39 eV.", "For light polarised in the direction in which the crystal conducts best, the ε₂ of the transitions between bands is already over 1 at 0.3 eV, the lowest energy that is looked at, so no onset is given. A clear window, in which it stays under 1 just above the plasmon, is looked for only where the plasmon lies under 5 eV.", "At 633 nm, depending on the polarisation, the reflectance runs from 46 to 55%, a contrast of 9 points.", "The absorption of a small sphere of it in water has no strong, clear peak between 0.5 and 5 eV, but rises to 57 μm² per μm³ by 5 eV. The sphere's plasmon needs ε₁ near −3.5 and a small ε₂.", "From 2.12 eV to 4.29 eV, ε₁ is negative for one polarisation and positive for another, and that is the widest of several such stretches. But to count as hyperbolic it has to be larger in size than ε₂ in both, and no such range is 0.05 eV wide. Within that stretch it comes nearest at 2.80 eV, where ε is −4.9 + 19i at 61° from a and 4.8 + 15i along b."]}, "run_times": {"this_property": ["r²SCAN single point with independent-particle optics (12 atoms, 252 k-points, 228 bands, k·p interpolation between the k-points): 1.7 min on 16 vCPUs (AMD EPYC)."]}}